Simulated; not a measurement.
{"formula": "Sr2LaUS6", "space_group": "P2_1/c", "property": "relaxed structure and formation energy", "method": {"name": "r²SCAN+rVV10", "program": "dft", "known_error": "On compounds of Pa to Cm in our tests, with or without rVV10, it missed over 50 measured formation enthalpies by 0.07 to 0.08 eV per atom and 147 volumes by 2.2% on average. Its competing phases and elements may have used any of our builds. Put on one zero, their energies agreed within 0.13 meV per atom in nine of ten, but about one magnetic run in fifty ended in another state."}, "notes": ["A learned potential took the relaxation's first steps, and DFT finished it. No distortion of lower symmetry was looked for, except any that an order of spins or orbitals brings, so the crystal may be unstable against one.", "The values with spin–orbit coupling rest on a further run, with no atom moved and the spins started along c. All the others leave it out. With Pa to Cm we haven't tested the coupling's effect on the formation energy against measurement, and it can differ much between functionals and between programs.", "The hull is built from a list of measured and predicted phases of these elements, in the same method. Most of those were relaxed by a learned potential and then loosely by DFT, which in a few left the potential's cell as it was.", "In our tests the cohesive energies of Th to Cm missed by up to 1 eV per atom.", "A label such as S1 counts that element's sites, in the structure's order.", "Our list of phases has no other structure of this formula, so none was compared.", "A partly filled 5f shell has several states in r²SCAN, and a calculation can end in one that is up to 0.1 eV per atom above the lowest, with another gap and another ranking of the magnetic orders.", "The moments on uranium are the spins alone, without the orbital moment, which opposes the spin and is usually as large or larger. The real moments on uranium, and their order, may be quite different, or they may vanish.", "Uranium has no stable isotope, so this crystal is radioactive.", "Its gap is called direct or indirect in the zone of the magnetic cell, which is twice as large as the crystal's primitive cell and folds its bands. r²SCAN puts the filled 5f levels of uranium too high and the empty ones too low, so the real gap may be much wider than r²SCAN's.", "With spin–orbit coupling a gap in r²SCAN+rVV10 is usually too narrow, so it needn't be nearer the real one than the gap without.", "r²SCAN+rVV10 can choose the wrong magnetic order, or give one to a crystal that really has none."], "caution": "Some of these results are doubtful; see the notes after them.", "structure": {"cell": {"a": 6.975, "b": 7.542, "c": 12.352, "beta": 124.11}, "sites": [["Sr", "4e", 0.2791, 0.0832, 0.75], ["La", "2a", 0, 0, 0], ["U", "2d", 0.5, 0, 0.5], ["S", "4e", 0.1348, 0.0471, 0.2624], ["S", "4e", 0.2606, 0.6811, 0.0634], ["S", "4e", 0.3969, 0.2037, 0.0695]], "relaxed_in": "r²SCAN+rVV10", "before_relaxation": {"source": "a calculated one from the Alexandria database", "space_group": "P2_1/c", "cell": {"a": 7.053, "b": 7.56, "c": 12.448, "beta": 124.11}, "sites": [["Sr", "4e", 0.2778, 0.0793, 0.7496], ["La", "2a", 0, 0, 0], ["U", "2d", 0.5, 0, 0.5], ["S", "4e", 0.1386, 0.0464, 0.2626], ["S", "4e", 0.2652, 0.6845, 0.0631], ["S", "4e", 0.3918, 0.2066, 0.0695]]}}, "values": {"formation_energy_eV_per_atom": -2.167, "energy_above_hull_meV_per_atom": 41, "cohesive_energy_eV_per_atom": 5.43, "band_gap_eV": 1.45, "gap_is_direct": true, "least_direct_gap_eV": 1.45, "density_g_per_cm3": 4.6, "volume_Å3_per_atom": 26.9, "magnetic_order": "antiferromagnetic", "kind_of_order_is_decided_in_this_method": true, "net_moment_μB_per_formula_unit": 0.0, "formation_energy_with_spin_orbit_eV_per_atom": -2.178, "band_gap_with_spin_orbit_eV": 1.22, "dimensions_of_bonding": 3, "is_polar": false, "nearest_neighbours_Å": {"U–S": 2.6, "La–S": 2.85, "Sr–S": 2.97}, "neighbours": {"Sr": "8 S (6 at 2.97 to 3.24 and 2 at 3.65 to 3.67 Å) [1 more S at 4.29 Å]", "La": "6 S at 2.85 Å [LaS₆ octahedron, angles 87 to 93°]", "U": "6 S (2 at 2.60, 2 at 2.62 and 2 at 2.63 Å) [US₆ octahedron]", "S1": "1 U at 2.62 Å, 1 La at 2.85 Å and 2 Sr at 2.97 and 3.00 Å", "S2": "1 U at 2.60 Å, 1 La at 2.85 Å and 3 Sr (1 at 2.99, 1 at 3.24 and 1 at 3.65 Å)", "S3": "1 U at 2.63 Å, 1 La at 2.85 Å and 3 Sr (1 at 3.02, 1 at 3.21 and 1 at 3.67 Å)"}, "lowest_mixture_of_other_formulas": [{"formula": "SrU2S5", "space_group": "P2_1/c", "share_of_atoms": 0.4, "formation_energy_eV_per_atom": -2.016, "structure_is_from": "the Materials Project"}, {"formula": "LaS2", "space_group": "Pnma", "share_of_atoms": 0.3, "formation_energy_eV_per_atom": -2.184, "structure_is_from": "the Materials Project"}, {"formula": "SrS", "space_group": "Fm-3m", "share_of_atoms": 0.3, "formation_energy_eV_per_atom": -2.489, "structure_is_from": "the Materials Project"}], "energy_above_that_mixture_meV_per_atom": 41}, "notes_on_the_results": {"notes": ["Through its 8 S, Sr shares faces with 1 La and 1 U, edges with 4 Sr, 2 La and 2 U, and corners with 6 Sr, 1 La and 1 U. Through its 6 S, La shares faces with 2 Sr, edges with 4 Sr, and corners with 2 Sr and 6 U. Through its 6 S, U shares faces with 2 Sr, edges with 4 Sr, and corners with 2 Sr and 6 La.", "The formation energy is relative to fcc Sr (ferromagnetic in r²SCAN+rVV10, unlike the real metal; the moments lower that metal by about 8 meV per Sr atom), double hcp La, α-U and orthorhombic S₈.", "Its band edges weren't searched for again with spin–orbit coupling, so its gap with that may be too wide."]}, "run_times": {"relaxation_and_ground_state": ["The learned potential PET-OMat, first guess at the structure, which DFT may not use (20 atoms): 9 s on 4 vCPUs (AMD EPYC).", "r²SCAN+rVV10 single point, 13 runs (spin-polarised): from 7 s (20 atoms, 24 k-points, light settings) to 77 s (40 atoms, 40 k-points) on 16 vCPUs, summing to 4.5 min.", "r²SCAN+rVV10 single point (20 atoms, 24 k-points, light settings): 10 s on 4 vCPUs (AMD EPYC).", "r²SCAN+rVV10 relaxation (20 atoms, 24 k-points, spin-polarised, 7 steps): 2.1 min on 16 vCPUs (Intel Xeon).", "r²SCAN+rVV10 single point with band energies, 3 runs (40 atoms, spin-polarised): from 28 s (9 k-points, bands at 12 k-points) to 2.8 min (40 k-points, bands at 56 k-points) on 16 vCPUs, summing to 4.0 min.", "r²SCAN+rVV10+SOC single point with band energies (40 atoms, 9 k-points, bands at 12 k-points): 81 s on 16 vCPUs (Intel Xeon).", "Together these used 3.2 vCPU-hours."]}}